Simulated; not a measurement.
{"formula": "LaMoF6", "space_group": "C2/m", "property": "band gap and magnetic moments under pressure", "method": {"name": "r²SCAN+U (U = 2.7 eV on Mo), from cells of slightly less and more volume with the shape and atoms relaxed, at 0 K", "program": "dft", "known_error": "In our tests of r²SCAN on nine mostly stiff crystals without moments, the gap's dE/d ln V was on average 1.0 eV from the measured one and its dE/dP 7 meV per GPa, though a soft crystal's error per GPa can be many times that, and those tests say nothing of a magnet's slopes."}, "notes": ["The remaining notes are on the crystal's structure and ground state.", "The gap in r²SCAN+U may be too narrow, but a U on Mo or W can also open a gap in a crystal that is really a metal.", "r²SCAN+U can choose the wrong magnetic order, or give one to a crystal that really has none."], "caution": "Some of these results are doubtful; see the notes after them.", "values": {"gap_slope_with_pressure_meV_per_GPa": 13.9, "gap_slope_with_log_volume_eV": -0.82, "least_direct_gap_slope_with_log_volume_eV": -0.91, "log_moment_slope_with_log_volume": 0.01, "hydrostatic_bulk_modulus_GPa": 59.0}, "structure": {"cell": {"a": 6.661, "b": 6.4, "c": 5.652, "beta": 108.71}, "sites": [["La", "2a", 0, 0, 0], ["Mo", "2d", 0, 0.5, 0.5], ["F", "4i", 0.1828, 0, 0.4461], ["F", "8j", 0.1058, 0.2994, 0.8031]], "relaxed_in": "r²SCAN+U (U = 2.7 eV on Mo)", "starting_structure": "a calculated one from the Alexandria database"}, "ground_state": {"method": "r²SCAN+U", "program": "dft", "energy_above_hull_meV_per_atom": 89, "band_gap_eV": 3.87, "magnetic_order": "ferromagnetic", "kind_of_order_is_decided_in_this_method": false}, "notes_on_the_results": {"notes": ["With 2% less and more volume (steps of 0.02 in ln V), and the shape and atoms relaxed, in the same magnetic order, the pressure changes by +1.32 and −1.04 GPa, which is a bulk modulus of 59.0 GPa. Each 1% of volume changes a by 0.72%, b by 0.07% and c by 0.36%, and the angles too.", "The r²SCAN+U gap changes by +18 meV when squeezed and by −15 meV when stretched, so dE/d ln V is −0.82 eV and dE/dP is 13.9 meV per GPa.", "The least direct gap changes by +20 meV when squeezed and by −16 meV when stretched, so its dE/d ln V is −0.91 eV and its dE/dP is 15.4 meV per GPa.", "The integral of the spin density's size, which is 0.39 μB per atom, changes by −0.03% when squeezed and by +0.03% when stretched, so d ln m/d ln V is 0.01. The net moment doesn't change.", "Its elastic constants didn't settle whether the structure is mechanically stable, and these results are for it with its symmetry kept.", "A slope of under 1 eV in the volume is within the method's error, so even its sign is unsure.", "The remaining notes are on the crystal's structure and ground state.", "The magnetic order is undecided, since the lowest states are too close to rank with confidence."]}, "run_times": {"this_property": ["r²SCAN+U relaxation in a fixed cell, 9 runs (8 atoms, 320 k-points, spin-polarised): from 12 s (2 steps) to 34 s (3 steps) on 16 vCPUs (Intel Xeon), summing to 2.9 min.", "r²SCAN+U single point with band energies, 3 runs (8 atoms, 320 k-points, bands at 80 k-points, spin-polarised): 14 to 21 s each on 16 vCPUs (Intel Xeon), summing to 55 s.", "Together these used 61 vCPU-minutes."]}}